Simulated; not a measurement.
{"formula": "Ta3CSe3", "space_group": "R-3", "property": "electric field gradients and quadrupole couplings", "method": {"name": "r²SCAN+rVV10", "program": "dft", "known_error": "In our tests on 74 crystals, 83 quadrupole couplings of various elements lay typically 10% from the measured ones, and within 25% four times in five, though small ones can be far off."}, "notes": ["The gradients are for atoms at rest. Vzz is the tensor's principal value of largest size. A coupling is the size of eQVzz/h, for the isotope's tabulated quadrupole moment Q (Stone, IAEA, INDC(NDS)-0833, 2021).", "Spin–orbit coupling is left out, which can move the gradients at and beside Ta. In our tests it moved some heavy elements' by next to nothing, and Bi's in Bi₂Se₃ by over half."], "caution": "Some of these results are doubtful; see the notes after them.", "values": {"sites": {"Ta": {"Vzz_1e21_V_per_m2": 20.7, "asymmetry": 0.72, "Vzz_axis": "at 82° to its shortest bond (to C)", "isotope": "181Ta", "quadrupole_coupling_size_MHz": 1590, "highest_NQR_line_MHz": 322}, "C": {"Vzz_1e21_V_per_m2": -0.24, "asymmetry": 0.0}, "Se": {"Vzz_1e21_V_per_m2": -4.66, "asymmetry": 0.09}}}, "structure": {"cell": {"a": 5.713, "c": 27.359}, "sites": [["Ta", "18f", -0.0001, 0.3512, 0.0444], ["C", "6c", 0, 0, 0.3334], ["Se", "18f", -0.0002, 0.3298, 0.8923]], "relaxed_in": "r²SCAN+rVV10", "starting_structure": "a calculated one from the Alexandria database"}, "ground_state": {"method": "r²SCAN+rVV10", "program": "dft", "energy_above_hull_meV_per_atom": 82, "magnetic_order": "none"}, "notes_on_the_results": {"notes": ["By Löwdin's projections, Ta's d orbitals hold 3.95 electrons, and dxy + dx²−y² − (dxz + dyz)/2 − dz² is 0.00, with z along the axis of Vzz. These counts move charge from anions to cations, so they compare only between sites with like neighbours, and to about 0.03 electron. A positive imbalance makes Vzz more positive, but uneven p orbitals, which aren't counted, often outweigh it.", "At C and Se, a coarser mesh of k-points may change the gradient by up to a quarter, or by 0.04 × 10²¹ V/m² where it is small."]}, "run_times": {"this_property": ["r²SCAN+rVV10 single point with electric field gradients, 2 runs (14 atoms): 18 s (392 k-points) and 39 s (864 k-points) on 16 vCPUs (Intel Xeon).", "r²SCAN+rVV10 single point (14 atoms, 392 k-points): 12 s on 16 vCPUs (AMD EPYC).", "Together these used 18 vCPU-minutes."]}}